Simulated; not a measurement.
{"formula": "YCoSn", "space_group": "P-62m", "property": "a calculation that gave no result", "of": {"calculation": "magnetocrystalline anisotropy", "settings": {"functional": "r2SCAN", "self-consistent": false}}, "method": {"name": "magnetocrystalline anisotropy, for the crystal as relaxed in r²SCAN", "program": "dft"}, "notes": ["The remaining notes are on the crystal's structure and ground state.", "r²SCAN puts the magnetic metals Cr, Fe and Co too low in energy beside many of their compounds, so one that has been made can seem unstable, most of all where that element is among its competing phases.", "r²SCAN can give a metal moments that are too large, or that the real one lacks, and can choose the wrong order."], "caution": "The crystal's structure or ground state is in some doubt; see the notes after the results.", "structure": {"cell": {"a": 7.308, "c": 3.929}, "sites": [["Y", "3f", 0.4006, 0, 0], ["Co", "1a", 0, 0, 0], ["Co", "2d", "1/3", "2/3", 0.5], ["Sn", "3g", 0.7468, 0, 0.5]], "relaxed_in": "r²SCAN", "starting_structure": "a calculated one from the Open Quantum Materials Database"}, "ground_state": {"method": "r²SCAN", "program": "dft", "energy_above_hull_meV_per_atom": 133, "magnetic_order": "antiferromagnetic"}, "notes_on_the_results": {"notes": ["The anisotropy is not settled, since the spins' response to spin–orbit coupling comes out unstable. An unstable response may be the method's fault, or the calculated collinear order may be no minimum.", "The remaining notes are on the crystal's structure and ground state.", "Another structure of this formula, one from the Materials Project in space group Pnma, lies 67 meV per atom below the crystal.", "In its magnetic order, a distortion strains the crystal by up to 0.7% and shifts atoms by up to 0.04 Å, which is averaged out in the structure that is given."]}, "run_times": {"this_calculation": ["r²SCAN single point with force-theorem magnetic anisotropy, stopped by an error, 3 runs (18 atoms, 150 k-points, spin-polarised): 3.3 to 7.1 min each on 16 vCPUs (AMD EPYC), summing to 16 min."]}}